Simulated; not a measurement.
{"formula": "RbZnMnCl5", "space_group": "C2/c", "property": "magnetic ground state among collinear orders", "method": {"name": "r²SCAN+U+rVV10 (U = 1.7 eV on Mn)", "program": "dft", "known_error": "On oxides and halides with a U in our tests, it told rightly whether a magnet has a net moment or is an antiferromagnet in 158 of 184, missed measured ordered moments by 0.3 μB on average, and gave an order to 10 of 11 that really have none. Its competing phases and elements may have used any of our builds. Put on one zero, their energies agreed within 0.13 meV per atom in nine of ten, but about one magnetic run in fifty ended in another state."}, "notes": ["The moments are spins alone, and a site's is that within a sphere whose radius is about 0.4 of its atom's shortest bond.", "In our tests on five chlorides and bromides, the gap in r²SCAN with a U was up to 1.5 eV too narrow."], "caution": "Some of these results are doubtful; see the notes after them.", "structure": {"cell": {"a": 8.632, "b": 11.567, "c": 9.094, "beta": 111.83}, "sites": [["Rb", "4e", 0, 0.3475, 0.25], ["Zn", "4e", 0, 0.6882, 0.25], ["Mn", "4a", 0, 0, 0], ["Cl", "4e", 0, 0.0713, 0.25], ["Cl", "8f", 0.111, 0.2027, 0.6074], ["Cl", "8f", 0.1907, 0.4232, 0.9395]], "relaxed_in": "r²SCAN+U+rVV10 (U = 1.7 eV on Mn)", "starting_structure": "a calculated one from the Alexandria database"}, "values": {"magnetic_order": "antiferromagnetic", "kind_of_order_is_decided_in_this_method": true, "net_moment_μB_per_formula_unit": 0.0, "site_moments_μB": {"Mn": [4.42, -4.42]}, "list_of_orders": [{"order": "the ground state's order (spins opposed in all of the Mn–Mn pairs at 4.55 Å and all at 7.22 Å)", "energy_meV_per_magnetic_atom": -13.8}, {"order": "spins opposed in all of the Mn–Mn pairs at 4.55 Å and none at 7.22 Å", "energy_meV_per_magnetic_atom": -13.4}, {"order": "spins opposed in half of the Mn–Mn pairs at 4.55 Å and all at 7.22 Å", "energy_meV_per_magnetic_atom": -7.4}, {"order": "spins opposed in half of the Mn–Mn pairs at 4.55 Å and none at 7.22 Å", "energy_meV_per_magnetic_atom": -6.8}, {"order": "parallel spins", "energy_meV_per_magnetic_atom": 0}]}, "ground_state": {"method": "r²SCAN+U+rVV10", "program": "dft", "energy_above_hull_meV_per_atom": 15}, "notes_on_the_results": {"notes": ["By their coarse meshes of k-points, the list's energies can be several meV off.", "Spins are opposed in all of the Mn–Mn pairs at 4.55 Å. The spins form alternating (1 0 −1) layers, 3.7 Å apart. The pairs that Cl bridges at over 140° are Mn–Cl–Mn at 4.55 Å (140°), all opposed.", "This is the lowest state found from six collinear starts. The list's distances and energies, per Mn, are from rougher runs with fewer k-points, on the structure relaxed from parallel spins. With the full k-points, and relaxed only where that promised a gain, this state lies 13.8 meV per Mn below parallel spins. Relaxing this order promised next to no gain, so its structure is the one to which the parallel start relaxed. The list leaves out further states, from −0.9 up."]}}